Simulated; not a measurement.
{"formula": "CdIn2SnAs4", "space_group": "I-42m", "property": "surface energy and work function", "of": {"face": "(1 1 0)", "terminations": ["In2As2, with CdSnAs2 at 2.16 Å beneath it as cut", "CdSnAs2, with In2As2 at 2.16 Å beneath it as cut"]}, "method": {"name": "r²SCAN+rVV10 on a slab", "program": "dft", "known_error": "In our r²SCAN tests, work functions were 0.2 eV too low on average and up to 0.7 (37 faces of 16 crystals), and five elements' mean surface energies within 21% of measurement; compounds' are untested."}, "notes": ["The surface stress is rough: in our test on one face of a metal, it went from 0.8 to 1.9 N/m with the mesh and the thickness.", "The cut breaks 3.8 In–As (2.64 Å), 1.9 Cd–As (2.64 Å) and 1.9 Sn–As (2.61 Å) bonds per nm², for the two new faces together.", "The slab's two sides differ, so its energy and stress are their means, and any pair of numbers is in the order of the terminations.", "The slab is bare and stoichiometric. A learned potential (PET-OMat) chose its cut and starting positions, from which r²SCAN+rVV10 relaxed it, with its middle held. A reconstruction may have been missed, and no other thickness was tried.", "The values leave out spin–orbit coupling."], "caution": "Some of these results are doubtful; see the notes after them.", "structure": {"cell": {"a": 6.101, "c": 12.059}, "sites": [["Cd", "2a", 0, 0, 0], ["In", "4d", 0, 0.5, 0.25], ["Sn", "2b", 0, 0, 0.5], ["As", "8i", 0.248, 0.248, 0.3757]], "relaxed_in": "r²SCAN+rVV10", "starting_structure": "a calculated one, made by putting other elements into a structure from the Materials Project or the Crystallography Open Database and relaxing it with the learned potential PET-OMat", "slab": {"atoms": 24, "thickness_A": 12.9, "surface_cell": {"a": 7.41, "b": 7.41, "gamma": 108.8}}}, "values": {"mean_surface_energy_J_per_m2": 0.69, "work_function_eV": null, "mean_tensile_surface_stress_averaged_over_directions_N_per_m": 0.5, "outer_atoms_move_out_from_slab_middle_A": [{"As": {"least": 0.13, "greatest": 0.41}, "In": -0.47}, {"Cd": -0.45, "Sn": -0.48, "As": 0.24}]}, "ground_state": {"method": "r²SCAN+rVV10", "program": "dft", "energy_above_hull_meV_per_atom": 1, "magnetic_order": "none"}, "notes_on_the_results": {"notes": ["The crystal has next to no gap, but the slab has one of 0.77 eV, and its Fermi level is taken at the middle of that. So its levels are unreliable, and aren't given as values.", "The remaining notes are on the crystal's structure and ground state.", "The ground state's bands, in r²SCAN+rVV10, touch or overlap only slightly, and that functional can close a real gap."]}, "run_times": {"this_property": ["The learned potential PET-OMat, first guess at the structure, which DFT may not use (8 atoms): 7 s on 4 vCPUs (AMD EPYC).", "The learned potential PET-OMat, screening and relaxations of candidate slabs, 3 runs (at most 112 atoms): from 57 s (1 face) to 4.4 min (13 faces) on 16 vCPUs (AMD EPYC), summing to 6.4 min.", "r²SCAN+rVV10 relaxation in a fixed cell, 6 runs (cell with vacuum): from 39 s (24 atoms, 36 k-points, 4 steps) to 6.2 min (48 atoms, 18 k-points, 15 steps) on 16 vCPUs (AMD EPYC), summing to 17 min.", "r²SCAN+rVV10 single point, 12 runs: from 21 s (8 atoms, 1,024 k-points) to 2.7 min (48 atoms, 45 k-points, cell with vacuum) on 16 vCPUs (AMD EPYC), summing to 15 min.", "r²SCAN+rVV10 single point with band energies, 5 runs (cell with vacuum): from 42 s (24 atoms, 81 k-points, bands at 16 k-points) to 4.0 min (48 atoms, 45 k-points, bands at 17 k-points) on 16 vCPUs (AMD EPYC), summing to 13 min.", "Together these used 14 vCPU-hours.", "These runs were for 6 cuts of its faces together."]}}